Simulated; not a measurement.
{"formula": "BiSbTeSe2", "space_group": "R3m", "property": "relaxed structure and ground state", "method": {"name": "LDA", "program": "dft", "in_general": "The crystal is relaxed with density functional theory in a plane-wave PAW code, using LDA, the local density approximation, with spin. DFT starts from a learned potential's guess (PET-MAD or PET-OMat) where that lies near the starting structure, and from the starting structure too where the guess goes far. A few collinear magnetic orders are tried wherever a moment survives, and the relaxation keeps the starting symmetry unless such an order lowers it. All this is at 0 K, for perfectly ordered crystals, without zero-point energy, spin–orbit coupling, a Hubbard U or long-range dispersion forces.", "caveats": ["Spin–orbit coupling, which is left out, may narrow or close this gap. In our tests on 266 insulators with bismuth, pooled over methods from PBE and r²SCAN to hybrids and G₀W₀, it took 0.45 eV off the gap in the median, and up to 1.7.", "Its PAW files were made for PBE, and in tests two programs' LDA formation energies typically differed by 0.01 eV per atom, and by 0.02 in oxides.", "The real crystal has Bi and Sb mixed on one site, and Te and Se on another. This is an ordered model of it, with one element in each plane."]}, "values": {"volume_Å3_per_atom": 28.05, "density_g_per_cm3": 7.3, "formation_energy_eV_per_atom": -0.274, "band_gap_eV": 0.31, "least_direct_gap_eV": 0.31, "magnetic_order": "none"}, "structure": {"cell": {"a": 4.131, "c": 28.468}, "sites": [["Bi", "3a", 0, 0, 0], ["Sb", "3a", 0, 0, 0.205], ["Te", "3a", 0, 0, 0.8109], ["Se", "3a", 0, 0, 0.3884], ["Se", "3a", 0, 0, 0.6019]], "relaxed_in": "LDA", "starting_structure": "a calculated one, made by putting other elements into a structure from the Materials Project or the Crystallography Open Database and relaxing it with the learned potential PET-OMat", "before_relaxation": {"space_group": "R3m", "cell": {"a": 4.245, "c": 30.611}, "sites": [["Bi", "3a", 0, 0, 0], ["Sb", "3a", 0, 0, 0.2125], ["Te", "3a", 0, 0, 0.8232], ["Se", "3a", 0, 0, 0.3838], ["Se", "3a", 0, 0, 0.6046]]}}, "notes_on_the_results": {"notes": ["Relaxed BiSbTeSe₂: space group R3m, 5 atoms in the primitive cell, 28.05 Å³ per atom, 7.30 g/cm³", "Neighbours: Bi has 6 Se (3 at 2.85 and 3 at 3.01 Å) [BiSe₆ octahedron, angles 87 to 93°]. Sb has 3 Te at 2.95 Å and 3 Se at 3.00 Å [SbTe₃Se₃ octahedron]. Te has 3 Sb at 2.95 Å. Se1 has 3 Bi at 2.85 Å. Se2 has 3 Sb at 3.00 Å and 3 Bi at 3.01 Å.", "The strongest bonds, judged by their lengths, form layers, and the shortest contact between those is Te–Se at 3.48 Å.", "Formation energy: −0.274 eV per atom, from rhombohedral Bi (space group R-3m), rhombohedral Sb (space group R-3m), trigonal Te (space group P3_121) and trigonal Se (space group P3_121).", "Magnetism: no moments survive from a start with parallel spins.", "Band gap (LDA): 0.31 eV, direct, at a point near k = (0, 0.03, 0.04). Spin–orbit coupling, which is left out, may narrow or close this gap. In our tests on 266 insulators with bismuth, pooled over methods from PBE and r²SCAN to hybrids and G₀W₀, it took 0.45 eV off the gap in the median, and up to 1.7. Here k is in the reciprocal axes of the conventional cell."]}, "run_times": {"this_calculation": ["LDA single point (5 atoms, 100 k-points, spin-polarised): 8 s on 4 vCPUs (AMD EPYC).", "LDA relaxation, 2 runs (5 atoms): 18 s (121 k-points, 8 steps) and 21 s (338 k-points, 7 steps) on 4 vCPUs (AMD EPYC).", "LDA single point with band energies, 5 runs (5 atoms, 200 k-points): from 8 s (bands at 45 k-points) to 12 s (bands at 104 k-points) on 4 vCPUs (AMD EPYC), summing to 47 s.", "Together these used 6.3 vCPU-minutes."]}}